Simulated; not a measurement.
{"formula": "Ba2HBr2F", "space_group": "P-4m2", "property": "phonon spectrum", "method": {"name": "harmonic phonons by finite displacements in r²SCAN+rVV10", "program": "The DFT code for the forces and phonopy 4.13 for the interpolation, with our own scripts for the force constants and sums", "known_error": "In our tests of r²SCAN on insulators without moments, the highest optical frequency at Γ, without any longitudinal shift, was typically 1.3% from the measured one (91 crystals) and the entropy at 298 K 1.2% (62), with nine in ten within about 6 and 4%, but one soft polar mode was 30% too low."}, "notes": ["The force constants are from frozen waves at 10 distinct wavevectors, on a superlattice that is at least 18 Å across.", "The LO–TO splitting is from Born charges and ε∞ found by perturbation theory with r²SCAN.", "The optical frequencies at Γ are without the shift of the longitudinal modes.", "The sums over the modes are given whether or not the crystal survives to each temperature, and leave out anharmonicity and thermal expansion.", "An instability between the calculated wavevectors could be missed, as could a weak one to a uniform strain.", "The Debye temperature is that of a Debye spectrum with the same mean frequency, and can lie far from the usual one, which rests on the sound waves.", "The dispersion's lines are in the reciprocal axes of the conventional cell, and run from Γ up to the wave that doubles the primitive cell. A point with * is interpolated, which is least sure for the lowest branches, and can make a real mode imaginary. At ζ = 0 the longitudinal modes have their shift for that direction.", "The remaining notes are on the crystal's structure and ground state.", "The gap of a halide in r²SCAN+rVV10 is typically 25 to 35% too narrow, by our tests."], "values": {"has_imaginary_modes": false, "highest_frequency_cm-1": 896, "optical_frequencies_at_gamma_cm-1": [76, 76, 97, 101, 101, 103, 113, 113, 119, 218, 218, 241, 790, 790, 831], "highest_longitudinal_frequency_at_gamma_cm-1": 896, "frequencies_at_zone_boundary_cm-1": {"Z": [35, 35, 62, 62, 69, 69, 107, 107, 111, 111, 111, 145, 218, 218, 258, 789, 789, 896], "R": [55, 58, 78, 79, 80, 83, 91, 94, 115, 117, 130, 140, 219, 231, 244, 790, 792, 850], "A": [67, 67, 79, 83, 84, 85, 107, 107, 110, 111, 121, 135, 219, 226, 226, 761, 838, 838], "M": [69, 71, 79, 79, 96, 96, 100, 100, 102, 104, 122, 136, 219, 228, 228, 760, 850, 850], "X": [71, 73, 76, 78, 85, 86, 92, 95, 101, 103, 129, 137, 219, 229, 249, 789, 791, 861]}, "dispersion_cm-1": {"(ζ, 0, 0)": {"ζ = 0": [0, 0, 0, 76, 76, 97, 101, 103, 113, 113, 119, 123, 218, 241, 254, 790, 831, 857], "ζ = 1/8*": [20, 22, 34, 77, 79, 98, 100, 100, 111, 113, 116, 126, 219, 239, 253, 790, 822, 860], "ζ = 1/4*": [39, 43, 64, 80, 82, 90, 99, 105, 107, 108, 117, 130, 219, 234, 252, 791, 805, 862], "ζ = 3/8*": [57, 61, 80, 83, 83, 87, 96, 97, 97, 109, 125, 135, 219, 231, 250, 791, 793, 862], "ζ = 1/2": [71, 73, 76, 78, 85, 86, 92, 95, 101, 103, 129, 137, 219, 229, 249, 789, 791, 861]}, "(ζ, ζ, 0)": {"ζ = 0": [0, 0, 0, 76, 76, 97, 101, 103, 113, 113, 119, 123, 218, 241, 254, 790, 831, 857], "ζ = 1/8*": [27, 28, 49, 80, 81, 96, 100, 101, 109, 112, 116, 127, 219, 238, 250, 790, 822, 856], "ζ = 1/4": [50, 52, 81, 82, 91, 93, 98, 100, 101, 107, 119, 128, 220, 232, 242, 782, 824, 854], "ζ = 3/8*": [65, 69, 78, 80, 91, 92, 100, 100, 107, 110, 119, 132, 220, 229, 232, 767, 840, 851], "ζ = 1/2": [69, 71, 79, 79, 96, 96, 100, 100, 102, 104, 122, 136, 219, 228, 228, 760, 850, 850]}, "(0, 0, ζ)": {"ζ = 0": [0, 0, 0, 76, 76, 101, 101, 103, 113, 113, 119, 134, 218, 218, 257, 790, 790, 896], "ζ = 1/8*": [11, 11, 18, 74, 74, 101, 102, 102, 113, 113, 116, 137, 218, 218, 257, 790, 790, 896], "ζ = 1/4*": [22, 22, 36, 70, 70, 95, 104, 104, 112, 112, 112, 141, 218, 218, 257, 789, 789, 896], "ζ = 3/8*": [31, 31, 53, 65, 65, 83, 106, 106, 111, 112, 112, 144, 218, 218, 258, 789, 789, 896], "ζ = 1/2": [35, 35, 62, 62, 69, 69, 107, 107, 111, 111, 111, 145, 218, 218, 258, 789, 789, 896]}}, "density_of_states": {"bin_width_cm-1": 50, "percent_of_modes": [4, 36, 27, 0, 16, 1, 0, 0, 0, 0, 0, 0, 0, 0, 0, 6, 7, 3]}, "mean_frequency_cm-1": 236, "mean_frequency_by_element_cm-1": {"Ba": 95, "H": 814, "Br": 93, "F": 224}, "debye_temperature_of_the_mean_frequency_K": 452, "widest_gap_cm-1": 502, "branch_groups": [{"branches": 12, "range_cm-1": [0, 145], "kinetic_energy_percent": {"Br": 50, "Ba": 49}}, {"branches": 3, "range_cm-1": [218, 258], "kinetic_energy_percent": {"F": 94}}, {"branches": 3, "range_cm-1": [760, 896], "kinetic_energy_percent": {"H": 100}}], "zero_point_energy_meV_per_atom": 43.9, "vibrational_free_energy_meV_per_atom": {"50 K": 43, "100 K": 38, "200 K": 15, "298 K": -17, "600 K": -155, "1000 K": -394}, "vibrational_entropy_J_per_K_mol_atoms": {"50 K": 5.5, "100 K": 14.7, "200 K": 27.2, "298 K": 35.4, "600 K": 51.2, "1000 K": 63.5}, "isochoric_heat_capacity_J_per_K_mol_atoms": {"50 K": 9.9, "100 K": 16.1, "200 K": 19.7, "298 K": 21.4, "600 K": 23.7, "1000 K": 24.4}, "isochoric_specific_heat_at_298_K_J_per_g_K": 0.283, "mean_on_site_force_constant_N_per_m": {"Ba": 88, "H": 39, "Br": 45, "F": 58}, "rms_displacement_along_one_axis_at_298_K_Å": {"Ba": 0.101, "H": 0.164, "Br": 0.119, "F": 0.116}, "rms_displacement_along_one_axis_at_0_K_Å": {"Ba": 0.039, "H": 0.145, "Br": 0.05, "F": 0.066}, "rms_displacement_by_axis_at_298_K_Å": {"Ba": {"c": 0.111, "perpendicular to c": 0.096}, "H": {"c": 0.167, "perpendicular to c": 0.163}, "Br": {"c": 0.123, "perpendicular to c": 0.118}, "F": {"c": 0.117, "perpendicular to c": 0.115}}}, "structure": {"cell": {"a": 4.508, "c": 7.333}, "sites": [["Ba", "2g", 0, 0.5, 0.1921], ["H", "1a", 0, 0, 0], ["Br", "2g", 0, 0.5, 0.6541], ["F", "1b", 0.5, 0.5, 0]], "relaxed_in": "r²SCAN+rVV10", "starting_structure": "a calculated one from the Open Quantum Materials Database"}, "ground_state": {"method": "r²SCAN+rVV10", "program": "dft", "energy_above_hull_meV_per_atom": 0, "magnetic_order": "none"}, "notes_on_the_results": {"notes": ["The zone's boundary is listed only where a wave doubles the cell. The softest mode there has 73% of its kinetic energy on Ba and 22% on Br, and moves the atoms mostly perpendicular to c."]}, "run_times": {"this_property": ["r²SCAN+rVV10 single point, 9 runs (6 atoms, 128 k-points): 9 to 13 s each on 4 vCPUs (Intel Xeon), summing to 1.8 min.", "r²SCAN+rVV10 single point, 53 runs: from 6 s (12 atoms, 64 k-points) to 45 s (24 atoms, 32 k-points) on 16 vCPUs (Intel Xeon), summing to 13 min.", "r²SCAN DFPT permittivity and Born charges with their ground state (6 atoms, 64 k-points, further k-points of its own for the field's response): 11 s on 4 vCPUs (Intel Xeon).", "phonopy, phonon spectrum and thermal properties from given force constants (6 atoms): 1 s on 4 vCPUs (AMD EPYC).", "phonopy, phonon density of states from given force constants (6 atoms): 2 s on 4 vCPUs (AMD EPYC).", "phonopy, phonon dispersion from given force constants (6 atoms): 1 s on 4 vCPUs (AMD EPYC).", "Together these used 3.5 vCPU-hours."]}}